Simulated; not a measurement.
{"film": "amorphous In–Zn oxide (In:Zn = 1:2)", "defect": "one added H", "series": "Added H atoms in amorphous In–Zn oxide (In:Zn = 1:2), from site to site", "method": "Plane-wave PAW DFT in our DFT code, at the one k-point (¼, ¼, ¼) and at the film's own fixed lattice. r²SCAN found the structures, with the middle of a smooth cutoff at 330 eV in the searches and then at 540 eV. HSE06, DD-PBE0 and HISS are single points at those structures, at 510 eV. DD-PBE0 has 1/ε∞ = 0.249 of exact exchange, by the film's calculated ε∞, and HISS is a double range-separated hybrid. An even number of electrons was relaxed without spin, and then tested for a lower magnetic state in r²SCAN, but in the hybrids only at saddles with a narrow gap. \"HSE06, relaxed\" is no single point, but has each structure converged again in HSE06. At each charge DFT relaxed starting structures about the site, and for a full shell that stayed there a learned potential proposed more. The lowest form at the site was taken, which needn't be the lowest in the cell. Where hops were searched, it then settled, step by step, into any lower minimum that it reaches with its electrons kept, either over less than 0.2 eV or, if that minimum is no hop away, by a way no higher than its lowest hop. Values are for the settled form unless they say otherwise. H was searched throughout one sphere, of radius 3.5 Å about an O, so its forms lie at different places. At +1 it's a hydroxyl. At −1 it was searched as H⁻ on metal, and separately as a hydroxyl beside two electrons that metals trap within 4.2 Å of the H, and a level takes the lower of those in each method unless it says otherwise. That second search mostly began by drawing two metals together as the O between them made way. It had no learned potential, hops or settling, so how fast its form arises is unknown, and charge 0 wasn't started from it. A formation energy has the Fermi level at the conduction edge, counts O from ½O₂ and H from ½H₂ at rest, and has Kumagai and Oba's correction for a charge's images. A level (q/q′) is the Fermi level at which those charges tie. Levels are counted from the same method's conduction edge in the perfect cell, with its atoms at rest, so a negative one is in the gap and a positive one in the band. That edge is at Γ, from a 2×2×2 mesh. Electrons that spread over more than a quarter of the atoms are the band's, and give no value. Atoms' shares and charges, lengths and harmonic wavenumbers are r²SCAN's. A free energy adds the ideal gas and three modes for each atom that comes or goes, and no other change in the film's vibrations or edges. To see whether the glass itself had relaxed, each full shell's form was undone, with any missing O put back in the best of up to 25 holes. A form one hop away wasn't, and may include such a gain. It's the end of one of the lowest few hops, and others may end lower. In, Ga and Zn count as bonded to O within 2.65, 2.35 and 2.5 Å, and to H within 2.45, 2.2 and 2.25. A bond to O is broken or made if it passes that by 0.15 Å on both sides. Coordinates are in Å from the O, the vacant site, the H or the middle of two H.", "film's_making": "The film is modelled by 7 cubic, periodic and stoichiometric cells of 156 atoms, with no surface and no hydrogen of their own. A learned potential cooled each from a melt, at 10 K/ps from 1,900 to 700 K, at no pressure. 1 more of this film's cells was dropped for beginning to crystallise. r²SCAN relaxed the cells to zero pressure, though a cube keeps a shear stress of about 1 GPa, and aged them: it put a vacancy (neutral, and +2) or a proton at each O, or a hydride beside each metal atom, relaxed, undid that and relaxed again, and kept any form that was over 0.04 eV lower with no O–O or metal–metal bond. A wider search can still find lower ones. A sputtered or ALD film isn't made so, and its structure may differ.", "known_errors": "At 34 sites r²SCAN's search was repeated with twice the effort and another seed. Of their 60 forms, 49 kept their energy within 0.05 eV. Seven came out lower, by up to 0.4 eV (about 30% of r²SCAN's gap), and four higher, by up to 0.75. Forms in five compositions were relaxed again in cells eight times as large, in r²SCAN at the lower cutoff and with no new search. Some bare vacancies then gave their electrons to the band, and fell by 0.4 to 1.5 eV (30% of r²SCAN's gap or more), so the small cell can hold forms that a film wouldn't. They were all three neutral ones whose filled level lay within 0.3 eV of the conduction edge, three of 13 from there to 0.7, and seven of nine at +1 within 0.6, but none of 13 deeper forms. With electrons kept at the defect, 39 levels moved by 0.05 eV (root mean square; 4% of that gap), and 81 formation energies by 0.06, but 20 others, in which more than five atoms move over 0.5 Å, by 0.18 (15%). At the same structures, 16 r²SCAN levels differed in VASP by 0.04 eV, and 40 formation energies by 0.07 (root mean squares; 3 and 5% of the gap). From each method's conduction edge, 29 levels lay on average 0.57 eV higher in r²SCAN than in the RPA with G₀W₀'s edge, and 0.40 higher in HSE06 (19 and 14% of G₀W₀'s gap). DD-PBE0's and HISS's differed from the RPA's by 2 and 5% of it (root mean squares), though their gaps are 17% wider. Those tests were made before the hydroxyl was searched at −1. With about twice the starts its energy stayed within 0.05 eV at 17 of 24 sites, fell at six, by up to 0.3 eV (about 25% of r²SCAN's gap), and rose at one, by 0.4. A site then also starts from the whole cell's other minima, which lowered about one in eight, by a median of 0.3 eV and up to 1.2. Others may be missed by as much. In cells eight times as large, 20 forms with two electrons trapped beside one H were relaxed again too. Five of the nine whose filled level lay over r²SCAN's conduction edge or within 0.3 eV of it gave them to the band, but none of 11 deeper ones. With their electrons kept, their levels moved by 0.05 eV (root mean square; 3% of r²SCAN's gap). With the hydroxyl, 13 r²SCAN levels differed in VASP by 0.02 eV (2% of the gap), and 11 lay on average 0.57 eV over the RPA's, HSE06's 0.36 over, DD-PBE0's 0.04 under and HISS's 0.06 over (19, 12, 1 and 2% of G₀W₀'s gap). The correction for images puts its whole charge at the H, which by a model of two point charges lowers its level by about 0.02 eV.", "lab_check": "We found no measured thermodynamic level or formation energy of this defect in an amorphous film, so those and their trends with composition are unchecked. r²SCAN and HSE06 make H a shallow donor in crystalline ZnO, In₂O₃ and β-Ga₂O₃, as H or muonium is observed to be, while DD-PBE0 and HISS put its (+1/−1) level 0.3 eV under β-Ga₂O₃'s conduction edge. In dense amorphous InGaZnO₄ each method makes the lowest H⁺ stabler than the lowest H⁻ up to the conduction edge, in all eight cells, and in HSE06 no neutral atom was stable at any of 58 sites, as measured carriers and muons imply. A hydroxyl beside two trapped electrons, which was searched after that check, is stabler than the cell's lowest H⁺ at the edge in one of them in DD-PBE0 and HISS, and in none in r²SCAN or HSE06. With no bar set, H⁻'s filled level there (at the 50 or so sites where it stood out from the valence band) was on average 27% shallower in HSE06 than a measured state that grows with H but may be OH's, and 3 to 6% deeper in HISS and DD-PBE0. Five of hydrogen's harmonic wavenumbers in crystalline ZnO and In₂O₃ were 5.3% from measured ones in r²SCAN (root mean square, with the stretches' anharmonicity taken out), which just misses our bar of 5%. HSE06's gap of amorphous InGaZnO₄ is 21% under measured ones, and DD-PBE0's and HISS's are 8 to 9% over.", "cell": {"atoms": "In24 Zn48 O84", "side_Å": 12.53, "film's_density_g/cm³": 6.17}, "site": "cell 2, site 94, an O that was chosen at random, apart from its cell's others", "cell's_gap_eV": {"r²SCAN": 0.82, "HSE06": 1.93, "DD-PBE0": 2.61, "HISS": 2.83, "HSE06, relaxed": 2.02}, "calculated_static_permittivity_in_the_correction": 14.1, "charges": [{"charge": "+1", "starting_structures": "54, of which 7 went to another place or bonding", "hydrogen_is": "a hydroxyl", "hydrogen": [{"nearest_O_Å": 0.989, "next_O_Å": 1.83, "between_those_O_Å": 2.8, "nearest_O's_metals": "Zn at 1.99 Å (4 O), Zn at 2.13 Å (4 O), In at 2.29 Å (6 O)", "Bader_charge_e": 0.62}], "from_the_chosen_site_Å": 3.42, "film's_change": {"furthest_move": "Zn by 1.27 Å", "move_over_0.5_Å": "2 Zn and 2 O", "bonds_broken": "2 In–O and 2 Zn–O", "bonds_made": "1 In–O and 3 Zn–O"}, "atoms_within_3.5_Å_xyz": "H 0.00 0.00 0.00; O -0.02 0.02 -0.99; O 0.42 -0.26 1.77; Zn 2.05 0.23 -1.41; Zn -1.86 0.35 -1.68; O -1.20 -2.26 0.26; In 0.14 -2.16 -1.65; In 0.49 -2.37 1.63; O 2.89 0.67 0.21; O -2.44 0.74 1.67; Zn -2.79 -1.05 0.71; Zn -1.95 2.36 0.66; In 2.24 0.56 2.38; In -0.83 0.76 3.12; O 1.33 -3.12 -0.16", "H's_wavenumbers_cm⁻¹": [3274, 1089, 930], "formation_energy_eV": {"r²SCAN": -1.17, "HSE06": -1.07, "DD-PBE0": -0.77, "HISS": -0.75, "HSE06, relaxed": -1.04}, "of_which_the_images'_correction_in_r²SCAN_eV": 0.12, "to_add_for_a_free_energy_eV": {"for its H, against 0.05 bar of H₂": {"100 °C": 0.45}}}, {"charge": "0", "searched_without": "any start from the hydroxyl beside trapped electrons, which with one electron may be a form too, and the lowest", "starting_structures": "2, of which 1 gave electrons to the conduction band", "hydrogen_is": "H on metal", "hydrogen": [{"nearest_O_Å": 2.381, "its_metals": "Zn at 1.66 Å (3 O), Zn at 1.80 Å (4 O)", "Bader_charge_e": -0.33}], "from_the_chosen_site_Å": 2.4, "film's_change": {"furthest_move": "O by 1.42 Å", "move_over_0.5_Å": "5 O and 3 Zn", "bonds_broken": "2 In–O and 5 Zn–O", "bonds_made": "1 In–O and 6 Zn–O"}, "formation_energy_eV": {"r²SCAN": 2.04, "HSE06": 2.57, "DD-PBE0": 2.59, "HISS": 2.75}}, {"charge": "−1", "searched_as": "H⁻ on metal", "starting_structures": "45, of which 4 went to another place or bonding and 9 gave electrons to the conduction band", "hydrogen_is": "H on metal", "hydrogen": [{"nearest_O_Å": 2.54, "its_metals": "Zn at 1.63 Å (3 O), Zn at 1.84 Å (4 O)", "Bader_charge_e": -0.43}], "from_the_chosen_site_Å": 2.38, "film's_change": {"furthest_move": "O by 1.48 Å", "move_over_0.5_Å": "5 O, 3 Zn and 1 In", "bonds_broken": "2 In–O and 5 Zn–O", "bonds_made": "1 In–O and 6 Zn–O"}, "atoms_within_3.5_Å_xyz": "H 0.00 0.00 0.00; Zn -0.99 -0.76 -1.05; Zn 0.17 1.83 -0.07; Zn 2.26 -0.39 -0.37; O -1.65 1.77 0.78; O 1.91 1.30 -1.35; O 1.36 -2.02 -1.40; O 2.31 -0.40 1.65; O -0.50 -0.53 -2.93; O -0.84 2.26 -1.86; O -1.62 -2.51 -0.57; Zn -1.95 0.56 2.35; In 0.65 1.19 -3.04; O -2.87 -0.27 -1.73; Zn 0.17 -3.38 -0.56; In -2.86 1.66 -1.00; O -0.41 0.37 3.45", "H's_wavenumbers_cm⁻¹": [1472, 890, 696], "highest_filled_Kohn–Sham_level_with_over_8%_on_H,_where_near_or_over_the_valence_edge_eV": {"HSE06": -1.71, "DD-PBE0": -2.39, "HISS": -2.52, "HSE06, relaxed": -1.76}, "formation_energy_eV": {"r²SCAN": 1.27, "HSE06": 1.05, "DD-PBE0": 0.74, "HISS": 0.55, "HSE06, relaxed": 1.01}, "of_which_the_images'_correction_in_r²SCAN_eV": 0.1}, {"charge": "−1", "searched_as": "a hydroxyl beside two trapped electrons", "starting_structures": "101, of which 72 gave electrons to the conduction band, 2 went to another place or bonding and 2 trapped their charge elsewhere in the film. The structure given was relaxed from a minimum of another search in this cell", "hydrogen_is": "a hydroxyl", "hydrogen": [{"nearest_O_Å": 0.971, "next_O_Å": 2.1, "between_those_O_Å": 3.01, "nearest_O's_metals": "Zn at 1.92 Å (4 O), Zn at 1.92 Å (4 O)", "Bader_charge_e": 0.6}], "trapped_electrons": {"of_the_highest_filled_level": "In with 3 O has 14% (and gains 0.65 e), In with 4 O has 10% (and gains 0.44 e)", "closest_of_those_metals": "In–In at 2.85 Å, against 3.15 in the perfect film"}, "from_the_chosen_site_Å": 2.39, "film's_change": {"furthest_move": "O by 2.44 Å", "move_over_0.5_Å": "9 O, 8 Zn and 1 In", "bonds_broken": "4 In–O and 8 Zn–O", "bonds_made": "1 In–O and 9 Zn–O"}, "atoms_within_3.5_Å_xyz": "H 0.00 0.00 0.00; O -0.24 0.31 -0.89; O -0.08 -0.09 2.09; Zn -0.89 -0.96 -2.16; Zn 0.82 1.68 -1.72; Zn -1.97 -0.10 1.73; O 2.72 -0.72 0.17; Zn 0.35 1.93 2.20; O -2.87 -0.77 0.24; In 2.11 -0.50 2.30; Zn 2.79 -0.69 -1.81", "H's_wavenumbers_cm⁻¹": [3613, 944, 582], "trapped_electrons'_Kohn–Sham_level_eV": {"r²SCAN": -0.58, "HSE06": -1.32, "DD-PBE0": -1.97, "HISS": -1.95, "HSE06, relaxed": -1.38}, "formation_energy_eV": {"r²SCAN": 0.7, "HSE06": 0.45, "DD-PBE0": 0.13, "HISS": 0.0, "HSE06, relaxed": 0.42}, "of_which_the_images'_correction_in_r²SCAN_eV": 0.08, "relaxed_at_+1,_in_r²SCAN_at_the_lower_cutoff": {"over_the_form_given_at_+1_eV": 0.3, "film's_furthest_atom_from_its_first_place_Å": 1.52}}], "level_(+1/−1)_from_the_conduction_edge_eV": {"r²SCAN": 0.93, "HSE06": 0.76, "DD-PBE0": 0.45, "HISS": 0.38, "HSE06, relaxed": 0.73}, "that_level_with_each_form_at_−1_eV": {"searched as H⁻ on metal": {"r²SCAN": 1.22, "HSE06": 1.06, "DD-PBE0": 0.76, "HISS": 0.65, "HSE06, relaxed": 1.03}, "searched as a hydroxyl beside two trapped electrons": {"r²SCAN": 0.93, "HSE06": 0.76, "DD-PBE0": 0.45, "HISS": 0.38, "HSE06, relaxed": 0.73}}, "stable_charge_at_the_conduction_edge,_before_any_hop": {"r²SCAN": "+1", "HSE06": "+1", "DD-PBE0": "+1", "HISS": "+1", "HSE06, relaxed": "+1"}, "those_methods_agree_on_it": true, "notes": ["At charge +1, the film doesn't go back once the defect is undone, but in r²SCAN stays 0.07 eV over where it began.", "At charge 0, in relaxed HSE06, the electrons lie in the conduction band, so there is no value.", "At charge 0, the program warns of gap_may_close in relaxed HSE06.", "At charge 0, relaxing in HSE06 led to another structure, with a move of 1.8 Å, so that has no value.", "In the first form at −1, the film doesn't go back once the defect is undone, but in r²SCAN stays 0.21 eV over where it began.", "In the second form at −1, the film doesn't go back once the defect is undone, but in r²SCAN stays 0.11 eV over where it began."], "note_on_the_runs": "A run of rough relaxations has up to four, with the time of all and the steps of the longest.", "run_times": ["rough r²SCAN relaxations of a search, in our DFT code, 59 runs (156 to 157 atoms): 119 to 1,612 s each on 4 vCPUs (AMD EPYC, Intel Xeon).", "relaxations with a learned potential, and not DFT, 2 runs (157 atoms): 5 to 7 s each on one shared H100.", "r²SCAN relaxation and single point, in our DFT code, 8 runs (156 to 157 atoms): 129 to 822 s each on 8 vCPUs (AMD EPYC, Intel Xeon).", "single points in HSE06, DD-PBE0, HISS, with the search for lower states, in our DFT code, 5 runs (156 to 157 atoms): 39 to 114 s each on one H100.", "HSE06 relaxation and single point, in our DFT code, 5 runs (156 to 157 atoms): 22 to 73 s each on one H100.", "r²SCAN force constants by finite differences, in our DFT code, 3 runs (157 atoms): 291 to 668 s each on 8 vCPUs (AMD EPYC, Intel Xeon).", "the molecule H₂ in each method, in our DFT code (2 atoms): 80 s on one H200.", "rough r²SCAN relaxations of a search, in our DFT code (156 atoms): 37 s on 8 vCPUs (AMD EPYC).", "single points in r²SCAN, HSE06, DD-PBE0, HISS, with the search for lower states, in our DFT code (156 atoms): 104 s on one H100.", "single points in HSE06, with the search for lower states, in our DFT code (156 atoms): 34 s on one H100."]}